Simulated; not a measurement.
{"material": "amorphous Si₆₅B₃₅ oxide", "nominal_atomic_percent": {"B": 12.39, "O": 64.6, "Si": 23.01}, "how_its_cells_were_made": "The learned potential PET-MAD-S 1.6 cooled 6 melts of about 98 atoms (starting temperature 4400 to 4500 K) at 120 K/ps, with its pressure corrected to DFT's, to 45% of their starting temperature, and then to 300 K in a few ps. VASP, in r²SCAN+rVV10 without spin, then relaxed each glass's atoms and volume at 0 K. Springs kept the hot anions from pairing. So fast a quench leaves more disorder than a real glass has, and the composition may really crystallise or unmix.", "cell": "Number 4 of 6. One cell's values scatter about the glass's.", "atoms_in_the_cell": {"B": 12, "O": 62, "Si": 22}, "structure": {"method": "A learned potential's quench, last relaxed in r²SCAN+rVV10 by our DFT code.", "cubic_cell_side_angstrom": 11.386, "positions_angstrom": {"B": [[6.03, 0.03, 6.17], [8.47, 9.81, 9.06], [7.85, 3.13, 3.11], [10.29, 0.12, 4.1], [2.15, 4.01, 10.44], [9.9, 3.45, 1.42], [7.28, 3.07, 10.95], [10.11, 11.29, 8.53], [9.97, 9.43, 2.73], [0.95, 9.04, 2.57], [0.76, 2.73, 0.59], [2.49, 2.18, 5.87]], "O": [[5.4, 8.7, 4.64], [10.91, 1.34, 4.12], [8.79, 9.27, 7.82], [6.98, 6.93, 3.5], [6.73, 2.41, 2.76], [9.75, 10.93, 5.24], [3.32, 3.67, 11.1], [5.78, 2.55, 8.01], [9.9, 7.08, 6.98], [5.74, 1.29, 5.75], [3.39, 2.01, 6.89], [6.29, 4.97, 8.84], [4.99, 10.59, 6.41], [4.52, 1.91, 1.35], [9.47, 0.69, 7.61], [2.18, 4.77, 9.32], [3.2, 10.06, 4.53], [5.46, 6.31, 5.59], [0.93, 3.6, 10.92], [10.16, 10.78, 2.96], [7.43, 7.08, 8.05], [6.48, 8.69, 1.66], [7.25, 4.24, 0.32], [9.78, 4.61, 0.7], [7.88, 3.85, 4.3], [6.06, 7.27, 10.26], [4.93, 9.07, 8.73], [10.96, 2.61, 1.24], [10.22, 3.5, 5.58], [3.07, 3.88, 2.33], [7.76, 3.03, 9.66], [6.24, 11.35, 1.73], [0.98, 6.22, 7.47], [3.58, 8.44, 6.6], [2.04, 8.22, 2.85], [0.89, 3.71, 3.94], [8.17, 6.64, 1.28], [3.19, 5.11, 4.58], [5.22, 9.76, 11.15], [3.48, 5.36, 7.13], [1.14, 2.18, 6.06], [3.02, 2.47, 4.61], [0.05, 8.29, 8.96], [11.06, 8.63, 2.45], [4.13, 9.86, 2.09], [8.4, 5.98, 10.18], [0.59, 8.85, 6.74], [7.97, 3.82, 7.06], [9.34, 10.74, 9.53], [0.05, 11.01, 8.41], [7.37, 9.47, 9.76], [5.11, 3.81, 5.83], [8.96, 3.08, 2.34], [7.69, 7.93, 5.72], [6.84, 1.92, 0.12], [1.44, 10.36, 2.52], [3.0, 7.24, 8.86], [1.84, 2.0, 1.05], [8.37, 1.71, 5.5], [7.3, 10.96, 6.38], [8.75, 8.84, 2.76], [2.35, 9.77, 8.56]], "Si": [[4.28, 9.44, 5.54], [3.24, 2.83, 1.11], [5.54, 9.94, 1.34], [2.85, 9.67, 3.01], [11.37, 7.49, 7.5], [0.06, 2.66, 4.91], [2.4, 5.88, 8.2], [8.42, 5.39, 0.3], [8.47, 7.84, 7.11], [4.96, 2.41, 6.61], [7.03, 6.31, 9.38], [8.73, 0.34, 6.22], [0.78, 9.59, 8.22], [6.1, 1.57, 1.52], [4.3, 5.2, 5.76], [3.47, 8.64, 8.21], [6.38, 7.43, 4.9], [7.64, 7.77, 2.29], [6.98, 3.58, 8.34], [8.61, 3.29, 5.65], [5.89, 8.88, 9.99], [2.52, 3.83, 3.84]]}}, "density": {"method": "The volume that VASP's r²SCAN+rVV10 gave after the learned potential's quench.", "known_error": "It was 4% from the measured density (root mean square) in 45 oxide glasses and dense films.", "g_per_cm3": 1.96}, "thermal_conductivity": {"method": "Calculated by the harmonic theory of Allen and Feldman, in r²SCAN+rVV10 without spin, by our plane-wave PAW DFT code. That relaxed the cell's atoms again at its volume, to 0.003 eV/Å, and found its force constants by perturbation theory, at 500 eV and Γ. They were interpolated to 4×4×4 wavevectors, with the long-ranged forces of the Born charges. A mode's diffusivity sums its couplings to the others by the heat flux, and we gave that sum's delta function a Gaussian's standard deviation of 1.8 meV, which is four spacings of the lower half of the modes. The modes have Bose–Einstein statistics, and the structure is frozen at every temperature. Anharmonicity, the long free paths of sound waves, any electrons' heat and a film's interfaces are left out.", "known_error": "It usually reads low, and it failed its check on films. For about 55 bulk oxide glasses at room temperature, it gave a median 0.8 of the measured value, and 0.65 to 1.1 for eight in ten. About a quarter of those were measured as diffusivities, which we multiplied by our own heat capacities. For 19 oxide and nitride films the median was 0.8 too, but that range was 0.5 to 1.6, and it predicted the changes between one laboratory's films no better than assuming none. In–Zn and In–Ga–Zn oxides read 0.45 to 0.75, and no oxide of Hf or Zr could be checked. Other temperatures are nearly unchecked, and the cold values can be much lower still, as Si₃N₄'s was at 100 K.", "cautions": ["Some of these results are doubtful; see the notes after them."], "at_300_k_w_per_m_k": 0.734, "along_x_y_and_z_at_300_k_w_per_m_k": [1.01, 0.578, 0.616], "by_temperature_w_per_m_k": {"100 K": 0.376, "150 K": 0.51, "200 K": 0.606, "250 K": 0.678, "300 K": 0.734, "400 K": 0.813, "500 K": 0.865, "600 K": 0.9}, "notes_on_the_results": {"cautions": ["In this cell, some interpolated modes away from Γ are imaginary, and are left out."]}}, "dielectric_response": {"method": "Perturbation theory in r²SCAN+rVV10 by our DFT code, on a shifted 2×2×2 mesh, with the ions' part from the harmonic modes at Γ. One soft mode can dominate that part in a cell.", "known_error": "These weren't themselves checked against measurements. In 356 oxide cells both constants were a median 2% above those of a method in VASP, whose static constant erred by about 25% against measured oxides. That one was 1.6 to 1.8 times too high for five of nine films with much La or Zr, and only 0.4 to 0.6 of the four highest measured constants, those of Nb₂O₅, SrTa₂O₆, LaLuO₃ and a bismuth borate.", "electronic_dielectric_constant": 2.04, "static_dielectric_constant": 3.37, "mean_born_charges_e": {"B": 2.16, "O": -1.53, "Si": 3.15}}, "run_times": ["r²SCAN+rVV10 relaxation, perturbation theory with a field and Allen–Feldman sums in our DFT code (96 atoms): 376 s on 16 vCPUs (AMD EPYC)."]}